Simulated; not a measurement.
{"formula": "CuCrO4", "space_group": "Imma", "property": "effective masses", "method": {"name": "r²SCAN+rVV10 without spin–orbit coupling or phonons, as the bare bands' conductivity masses, averaged over each edge's carriers at 300 K", "program": "The DFT code and BoltzTraP2 26.3.1"}, "notes": ["A carrier's mass is the harmonic mean over directions.", "The distance to the next band is the least at one k-point, among the states within 0.1 eV of the edge.", "The masses are averaged over magnetic domains.", "The moments are held in their order, which a real crystal may have lost at 300 K. Another order, even of nearly the same energy, can halve or double a heavy mass.", "Values are capped at 50 mₑ. A heavier mass is only rough, and the interpolation's noise can make it far too light.", "The remaining notes are on the crystal's structure and ground state.", "Without a U, the gap in r²SCAN+rVV10 of a compound with moments on an open d shell can be several times too narrow.", "r²SCAN+rVV10 can choose the wrong magnetic order, or give one to a crystal that really has none."], "caution": "Some of these results are doubtful; see the notes after them.", "values": {"electron_mass_mₑ": 5.3, "electron_masses_by_direction_mₑ": {"along a": 1.8, "along c": "over 50", "along b": "over 50"}, "electron_density_of_states_mass_mₑ": 8.7, "effective_density_of_conduction_states_at_300_K_per_cm3": 6.4e+20, "distance_to_the_next_conduction_band_of_its_spin_eV": 0.04, "hole_mass_mₑ": 3.8, "hole_masses_by_direction_mₑ": {"along c": 2.9, "along b": 3.7, "along a": 5.7}, "hole_density_of_states_mass_mₑ": 3.2, "effective_density_of_valence_states_at_300_K_per_cm3": 1.4e+20, "distance_to_the_next_valence_band_of_its_spin_eV": 0.26}, "structure": {"cell": {"a": 5.484, "b": 5.809, "c": 8.68}, "sites": [["Cu", "4a", 0, 0, 0], ["Cr", "4e", 0, 0.25, 0.3823], ["O", "8h", 0, 0.0283, 0.2757], ["O", "8i", 0.236, 0.25, 0.0084]], "relaxed_in": "r²SCAN+rVV10", "starting_structure": "a calculated one from the Alexandria database"}, "ground_state": {"method": "r²SCAN+rVV10", "program": "dft", "energy_above_hull_meV_per_atom": 46, "magnetic_order": "antiferromagnetic"}, "notes_on_the_results": {"notes": ["Electrons: 1.84 mₑ along a, 78 along c and 130 along b, with a harmonic mean of 5.32. Their density-of-states mass, with all bands and valleys, is 8.69 mₑ. At the edge's own wavevector, the next band of its spin lies 0.10 eV higher. Among the states within 0.1 eV of the edge, that vertical distance falls to about 0.04 eV.", "The gap of these bands, 0.95 eV, is well under HSE06's, 2.98, but HSE06 can overstate the gaps of such compounds, so either may be the nearer.", "The magnetic cell is twice as large as the crystal's primitive cell. That folds the bands, so the next band can be the same one, brought from another wavevector.", "The remaining notes are on the crystal's structure and ground state.", "The crystal's strongest bonds, judged by their lengths, formed layers before its relaxation, and now form a three-dimensional network.", "The crystal lies 46 meV per atom above another structure of this formula, in space group P2_1/m."], "on_the_method": {"known_error": "We have no test on magnets or on bands as narrow as its electrons' and holes', whose masses depend strongly on the functional, and whose real carriers often hop as small polarons."}}, "run_times": {"this_property": ["r²SCAN+rVV10 single point with band energies, 4 runs (24 atoms, 192 k-points, spin-polarised): from 46 s (bands at 57 k-points) to 2.2 min (bands at 320 k-points) on 16 vCPUs (AMD EPYC), summing to 7.0 min.", "BoltzTraP2, band interpolation and Boltzmann transport (24 atoms, 10 bands, 280 irreducible k-points): 6 s on 4 vCPUs (AMD EPYC).", "Together these used 1.9 vCPU-hours."]}}